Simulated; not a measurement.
{"material": "amorphous Ge₂₀Ag₆Te₇₄", "family": "selector and phase-change alloys", "design": {"base": "Te", "second": "Ag", "second_percent": 6, "third": "Ge", "third_percent": 20, "fourth": null, "fourth_percent": 0}, "nominal_atomic_percent": {"Ag": 6.0, "Ge": 20.0, "Te": 74.0}, "method": "One cell of this glass, which learned potentials quenched from the melt and DFT then relaxed. One cell's values scatter about the glass's. The melts were cooled under a load, which was chosen to bring six trial glasses near their measured densities. So fast a quench leaves more disorder than a real glass has, and the composition may really crystallise or unmix. VASP then calculated the cells in r²SCAN+rVV10 at one k-point, without spin. A cell counts as relaxed if no force is over 0.15 eV/Å. A learned potential proposes how the ions follow a strain or a field, and directions in which it slides are pinned. That can leave one cell's modulus a fifth too high. The moduli are Voigt's averages, an upper bound. Neighbours are counted within 0.4 Å of the sum of their covalent radii but not across four-membered rings, and their means are over the atoms. The mean bond length averages each kind of bond's median. The formation energy is from the elements' crystals and molecules, whose runs had their own cutoff and k-meshes, with no correction. The electrons' responses are plain r²SCAN's. The spectrum is of independent electrons on a finer mesh, with the empty bands raised by HSE06's shift. Tauc's line is fitted where α is 100,000 to 400,000 per cm. The index is at 1550 nm, from that spectrum alone. The index leaves out the defects' absorption, below the Tauc gap or under 0.25 eV in r²SCAN. A nearly gapless cell's index can be a fifth from the others'.", "check_against_measurements": {"summary": "Against measurements on chalcogenide films and glasses, this method's mean error, and its root-mean-square error in a change, were: density 3% low and 4% (32 cases, and 1 with no value); Young's modulus 14% low and 20% (32 cases); index 7% high and 11% (18 cases); dielectric constant κ 4% high and 24% (8 cases, and 2 with no value); Tauc gap 22% low and 29% (27 cases). Over amorphous materials of all sorts, they were 1% high and 2% for 50 bond lengths, and 1% high and 13% for 53 coordination numbers. Between like materials the Tauc gap did no better than predicting no change. There were too few cases to judge dielectric constant κ. No formation energy or thermal conductivity was compared.", "properties": {"density": {"bar": "met", "least_change_taken_as_resolved": "10%"}, "Young's modulus": {"bar": "missed, with an error in a change of 20%, against a bar of 13% and 44% for predicting no change", "least_change_taken_as_resolved": "22%"}, "refractive index": {"bar": "missed, with an error in a change of 11%, against a bar of 3.5% and 22% for predicting no change", "least_change_taken_as_resolved": "13%"}, "mean bond length": {"bar": "missed, with an error in a change of 2.7% among films, against a bar of 2% and 22% for predicting no change", "least_change_taken_as_resolved": "4%"}, "mean coordination number": {"bar": "missed, with an error in a change of 13% (15% among films), against a bar of 10% and 69% for predicting no change", "least_change_taken_as_resolved": "17%"}}, "failed": {"Tauc gap, between like materials": "an error in a change of 29%, against a bar of 9% and 24% for predicting no change"}}, "atoms_in_the_cell": {"Ag": 6, "Ge": 20, "Te": 74}, "density_g_per_cm3": 5.785, "youngs_modulus_gpa": 21.637, "mean_coordination": 2.88, "mean_bond_length_angstrom": 2.787, "formation_energy_ev_per_atom": 0.081, "refractive_index": 4.968, "tauc_gap_ev": 0.35, "bulk_modulus_gpa": 20.179, "shear_modulus_gpa": 8.188, "hse06_gap_between_levels_at_gamma_ev": 0.409, "failures": ["It gave no response to a field. Its gap in r²SCAN is under 0.25 eV, which is too narrow for a finite field."], "structure_from_the_learned_potential": {"cubic_cell_side_angstrom": 14.669, "positions_angstrom": {"Ag": [[9.027, 13.314, 0.559], [9.959, 2.786, 11.497], [7.679, 2.777, 0.63], [13.675, 8.619, 3.088], [0.07, 4.746, 10.209], [9.583, 12.562, 3.362]], "Ge": [[1.055, 7.107, 9.779], [13.068, 12.823, 14.319], [6.228, 10.155, 4.071], [10.05, 2.319, 4.544], [9.084, 8.829, 1.684], [8.52, 9.28, 4.662], [8.919, 7.887, 11.732], [9.682, 3.134, 8.166], [1.884, 1.52, 4.704], [1.689, 3.421, 1.35], [3.435, 8.164, 5.006], [6.535, 10.025, 8.015], [14.035, 9.495, 12.578], [2.172, 13.667, 7.13], [10.912, 6.648, 5.752], [7.263, 6.838, 0.514], [7.209, 14.538, 12.262], [2.565, 10.186, 1.88], [10.337, 10.044, 7.764], [1.277, 6.926, 0.168]], "Te": [[7.443, 1.701, 8.651], [5.608, 6.174, 5.995], [1.348, 3.418, 13.412], [6.8, 0.194, 0.106], [1.823, 8.988, 11.527], [11.387, 6.808, 8.81], [9.418, 5.468, 14.23], [13.894, 5.579, 14.006], [6.802, 12.453, 2.957], [13.74, 8.842, 9.155], [5.024, 8.47, 9.781], [11.58, 11.173, 11.164], [6.763, 8.563, 13.18], [13.361, 0.307, 11.164], [3.603, 4.94, 11.227], [4.737, 14.057, 7.535], [3.453, 12.479, 0.994], [14.334, 2.194, 2.363], [13.923, 12.61, 2.089], [3.39, 1.365, 13.143], [3.744, 1.853, 1.74], [12.681, 3.013, 11.066], [3.431, 4.315, 5.286], [0.052, 12.159, 12.441], [3.436, 7.556, 13.51], [5.872, 1.846, 11.067], [9.772, 14.625, 11.587], [9.127, 4.331, 5.898], [4.515, 0.416, 4.884], [14.358, 10.261, 6.848], [10.298, 6.264, 3.0], [4.727, 8.676, 2.383], [12.375, 1.365, 5.3], [11.255, 10.505, 2.356], [12.22, 2.342, 8.121], [1.463, 11.839, 8.848], [5.157, 5.279, 14.62], [10.555, 8.156, 13.939], [1.291, 9.888, 4.142], [8.656, 11.525, 6.223], [6.339, 2.513, 5.225], [5.73, 3.936, 2.444], [12.775, 6.464, 11.374], [0.298, 9.319, 0.563], [12.432, 0.622, 13.861], [8.988, 10.36, 10.462], [9.42, 14.03, 8.876], [4.57, 10.442, 6.069], [2.863, 7.528, 7.851], [11.988, 9.326, 5.405], [2.322, 3.302, 9.305], [11.126, 13.475, 5.634], [7.029, 6.467, 3.477], [8.401, 0.45, 5.225], [11.826, 12.378, 8.561], [1.228, 5.491, 6.536], [10.169, 2.835, 2.003], [13.016, 4.98, 5.321], [10.867, 11.374, 14.27], [5.894, 5.801, 9.936], [4.175, 11.816, 9.757], [1.693, 13.421, 4.588], [11.005, 0.139, 1.927], [2.352, 0.795, 10.636], [7.997, 7.957, 6.965], [1.144, 14.525, 1.322], [9.346, 5.147, 9.747], [13.133, 5.932, 2.694], [6.405, 12.026, 11.926], [1.975, 5.805, 2.431], [7.272, 10.847, 0.609], [7.684, 3.733, 12.617], [0.87, 1.249, 7.309], [3.667, 12.121, 12.771]]}}, "structure_relaxed_by_dft": {"cubic_cell_side_angstrom": 14.908, "positions_angstrom": {"Ag": [[9.331, 13.628, 0.449], [10.174, 2.831, 11.672], [7.94, 2.865, 0.677], [14.322, 8.477, 3.455], [0.009, 4.941, 10.458], [9.995, 12.727, 3.167]], "Ge": [[0.935, 7.314, 9.882], [13.346, 13.057, 14.57], [6.513, 10.227, 4.178], [10.058, 2.21, 4.605], [9.216, 9.104, 1.304], [8.851, 9.381, 4.849], [8.867, 7.816, 11.813], [9.658, 2.971, 8.17], [1.664, 1.694, 4.833], [1.817, 3.427, 1.333], [3.587, 8.454, 5.272], [6.709, 10.234, 8.262], [14.329, 9.683, 13.158], [1.81, 14.205, 7.323], [11.125, 6.559, 5.885], [7.326, 7.061, 0.639], [7.263, 0.046, 12.451], [2.739, 10.371, 2.149], [10.42, 9.835, 7.945], [1.391, 7.017, 0.239]], "Te": [[7.323, 1.669, 8.666], [5.652, 6.15, 6.104], [1.306, 3.558, 13.644], [7.104, 0.271, 0.108], [1.74, 9.088, 11.82], [11.528, 6.769, 8.905], [9.571, 5.547, 14.747], [14.205, 5.787, 14.268], [7.204, 12.489, 2.936], [13.81, 8.999, 9.304], [5.107, 8.778, 9.999], [11.785, 11.206, 11.311], [6.829, 8.721, 13.361], [13.942, 0.486, 11.449], [3.675, 5.096, 11.395], [4.43, 14.504, 7.473], [3.555, 12.611, 1.094], [14.781, 2.21, 2.558], [14.126, 12.754, 2.139], [3.343, 1.46, 13.359], [3.938, 1.866, 1.425], [12.949, 3.003, 11.042], [3.722, 4.205, 5.877], [0.211, 12.274, 12.872], [3.503, 7.739, 13.752], [6.052, 2.054, 11.154], [9.833, 0.042, 11.778], [9.116, 4.242, 5.903], [4.417, 0.318, 4.713], [14.342, 10.407, 6.953], [10.58, 6.427, 3.073], [4.925, 8.795, 2.475], [12.409, 1.277, 5.281], [11.435, 10.531, 2.177], [12.259, 2.145, 8.05], [1.221, 12.317, 9.057], [5.274, 5.451, 14.832], [10.614, 8.195, 13.902], [1.457, 10.139, 4.452], [8.895, 11.613, 6.43], [6.374, 2.316, 5.043], [5.866, 3.998, 2.354], [12.892, 6.602, 11.453], [0.45, 9.387, 0.853], [12.839, 0.689, 14.161], [9.21, 10.279, 10.579], [9.463, 14.094, 9.141], [4.862, 10.727, 6.189], [2.808, 7.674, 7.914], [12.274, 9.218, 5.382], [2.224, 3.559, 9.474], [11.073, 13.549, 5.679], [7.19, 6.447, 3.505], [8.493, 0.26, 5.335], [11.906, 12.604, 8.892], [1.358, 5.763, 6.386], [10.403, 2.818, 2.076], [13.203, 4.895, 5.41], [11.09, 11.673, 14.395], [5.875, 6.085, 9.998], [3.898, 12.335, 9.87], [1.378, 13.862, 4.785], [11.351, 0.161, 1.895], [2.147, 1.067, 10.75], [8.19, 8.158, 7.239], [1.358, 14.526, 1.555], [9.468, 5.022, 9.775], [13.372, 5.943, 2.822], [6.54, 12.48, 11.885], [2.133, 5.789, 2.453], [7.42, 11.069, 0.465], [8.043, 4.009, 12.988], [0.513, 1.613, 7.444], [3.91, 12.421, 12.804]]}}, "run_times": ["melt and quench on the learned potential PET-MAD-S 1.6 (with VASP's single points, to correct its pressure), 6 runs (100 atoms): 4,336 to 9,867 s each on 4 vCPUs (AMD EPYC).", "r²SCAN+rVV10 relaxation in VASP, 6 runs (100 atoms): 749 to 1,883 s each on 16 vCPUs (AMD EPYC, Intel Xeon).", "r²SCAN response to a field in VASP, with no result, 3 runs: 76 to 161 s each on 16 vCPUs (AMD EPYC, Intel Xeon).", "r²SCAN+rVV10 elastic constants in VASP, 6 runs (100 atoms): 759 to 2,545 s each on 16 vCPUs (AMD EPYC, Intel Xeon).", "HSE06 levels in VASP, 4 runs (100 atoms): 263 to 311 s each on 16 vCPUs (AMD EPYC, Intel Xeon).", "r²SCAN optical spectrum in VASP, 4 runs (100 atoms): 589 to 1,841 s each on 16 vCPUs (AMD EPYC, Intel Xeon).", "r²SCAN response to a field in VASP (100 atoms): 5,173 s on 16 vCPUs (AMD EPYC).", "r²SCAN+rVV10 force constants in VASP (100 atoms): 1,012 s on 16 vCPUs (AMD EPYC)."]}